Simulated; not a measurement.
{"formula": "Na5Hf2F13", "space_group": "C2/m", "property": "point defect", "of": {"defect": "Sc on Hf's site"}, "method": {"name": "r²SCAN supercell at one k-point, searched from several starting structures in PBEsol, relaxed in VASP, given its energies by single points in our DFT code, corrected for its size, and set against HSE06's band edges", "program": "VASP 6.6.1 for the supercells' structures, with our DFT code for their energies, our DFT code for the band edges and the permittivity, and pydefect 0.10.1 for the correction", "known_error": "Twenty-four acceptors' levels were 0.26 eV from measured ones on average, and mostly too deep, and localised holes were up to 0.8 eV too deep; formation energies were 0.5 eV off for Schottky and Frenkel pairs, nearly all in halides, and a like calculation of neutral oxygen vacancies was 0.8 eV off. All those tests but the oxygen vacancies' had VASP's energies for the supercells, and not our DFT code's. The cells weren't relaxed again in our DFT code, which would usually change the energies only slightly. A capture's relaxation and emission peak are more sensitive to that."}, "notes": ["Charges from +3 to −1 were calculated, in a supercell of 60 atoms whose images lie 9.9 Å apart. There, at one mean-value k-point, away from Γ, VASP relaxed 17 defect structures with PBEsol, and then, with r²SCAN, the best at each charge that the defect held. A relaxation stops, often at its first step in the second functional, once it is predicted to gain under 4 meV more in the first or 8 meV in the second, and that gain is counted. One that runs out of steps may have up to 50 meV left. The size correction (after Kumagai and Oba) uses a static permittivity of 5.8 to 6.8 by axis.", "Where Sc has a partly filled d or f shell, its levels are less sure, since r²SCAN misplaces such a shell.", "The remaining notes are on the crystal's structure and ground state.", "The gap of a halide in r²SCAN is typically 25 to 35% too narrow, by our tests."], "caution": "Some of these results are doubtful; see the notes after them.", "values": {"host_band_gap_eV": 9.02, "stable_charges": [0, -1], "further_charges_may_be_stable": true, "transition_levels": [{"charges": "0/-1", "above_valence_band_eV": 3.48, "below_conduction_band_eV": 5.54, "kind": "hole localised at the defect"}], "formation_energy_with_fermi_level_at_valence_band_top_eV": {"+1": 1.01, "0": 0.05, "-1": 3.53}, "formation_energy_with_fermi_level_in_mid_gap_eV": -0.98, "growth_for_these_energies": {"favours_the_defect": "most", "chemical_potentials_from_elements_at_0_K_eV": {"Sc": -13.92, "Hf": -16.7}, "in_equilibrium_with": ["F₂ gas at 1000 K and 1 bar", "solid NaScF₄", "solid Na₃ScF₆ from the Materials Project"]}, "unpaired_electrons": {"0": 1, "-1": 0}, "capture_of_a_carrier": {"charge_before": 0, "captures": "electron", "zero_phonon_line_eV": 5.54, "relaxation_energy_eV": 2.75, "mean_phonon_energy_meV": 58, "huang_rhys_factor": 47.5, "classical_barrier_to_nonradiative_capture_eV": 0.7, "emission_peak_if_radiative_eV": 2.78, "emission_width_at_300_K_eV": 1.05}}, "structure": {"cell": {"a": 11.526, "b": 5.476, "c": 8.376, "beta": 97.25}, "sites": [["Na", "2a", 0, 0, 0], ["Na", "4i", 0.164, 0, 0.4278], ["Na", "4i", 0.2777, 0, 0.8456], ["Hf", "4i", 0.4268, 0, 0.2558], ["F", "2d", 0, 0.5, 0.5], ["F", "8j", 0.0619, 0.2618, 0.2498], ["F", "8j", 0.1337, 0.2741, 0.9303], ["F", "8j", 0.1814, 0.2624, 0.6429]], "relaxed_in": "r²SCAN", "starting_structure": "a measured one from the Crystallography Open Database"}, "ground_state": {"method": "r²SCAN", "program": "our DFT code", "energy_above_hull_meV_per_atom": 0, "magnetic_order": "none"}, "notes_on_the_results": {"notes": ["Aligned by the mean electrostatic potential, HSE06's valence-band top lies 1.06 eV below r²SCAN's, and its conduction-band bottom 0.36 eV above r²SCAN's, whose gap is 7.60 eV with the supercell's settings. These values leave out spin–orbit coupling, which hardly changes the ground state's gap. Unless it is said below, a deep level stays put while those edges move, so its depth changes by that edge's shift.", "The formation energies and levels are from single points in our DFT code with r²SCAN, at the same k-point, on the structures that VASP relaxed: the perfect cell's and the defect's at charges of +1, 0 and −1, and also as the trapped hole distorts it. The elements' energies are our DFT code's too, as the chemical potentials are. The structures, the spins, the orbitals that decide which states count and the relaxation that follows a capture are VASP's. So are r²SCAN's own gap and band edges above, and the energy by which the perfect crystal traps a carrier, which therefore compares only roughly with the energies here.", "At the level (0/−1) the hole is localised on a pair of F that were 2.52 Å apart. Its energy is taken from the orbital that it empties, in the distorted cell with that orbital filled, since r²SCAN would spread it out, and moves with the valence-band top from r²SCAN to HSE06. It isn't known whether the defect can turn positive, since no starting structure put a second hole into the first one's distortion.", "At a charge of −1, it has 7 F at 2.08 to 2.18 Å, where Hf had 7 F at 2.04 to 2.11 Å. At a charge of 0 the defect has the localised hole. It is shared by two F, which close from 2.52 to 1.94 Å and hold 49% of its orbital each.", "At a charge of 0 the defect can capture an electron from the conduction-band bottom, which frees 5.54 eV. The atoms then move, by 3.7 amu^½ Å in mass-weighted distance, and give 2.75 eV to phonons, so the emission peaks at 2.78 eV. Of that relaxation, 0.69 eV is the correction for the cell's size, mostly for the ions' polarisation beyond it. The motion and its forces are only those within the cell. By the forces that set off that motion, the phonons' mean energy is 58 meV, and so the Huang–Rhys factor is 47. That makes the band 0.94 eV wide at half its height in the cold, and 1.05 eV at 300 K. The two states' parabolas cross 0.70 eV up, which is the classical barrier to capture without light. Any error in HSE06's gap passes into these energies. Stiff modes rule the phonons' mean energy, so the Huang–Rhys factor is a lower bound. The electron is taken from its band's edge, though by this method it first traps itself in this crystal, by 1.27 eV, which would lower the zero-phonon line by as much. In our tests in GaN, this method's emission peaks were 0.15 to 0.9 eV too low.", "By this method a hole also traps itself in the perfect crystal, by 1.98 eV, so no more than the rest of its depth binds it to the defect.", "F₂ is taken as no richer than at 1000 K and 1 bar, and all else is at 0 K. With the Fermi level less than 5.49 eV below the conduction-band bottom its energy is below zero, so it would form until it had pushed the Fermi level back.", "Only the nearest neighbours are listed, so longer bonds may be left out. HSE06 often makes so wide a gap too narrow, by a few tenths of an eV or, in the widest, by over 2 eV, so levels may lie further from one edge or both than is given, and one just inside the true gap may be missed. The edges' error also passes into the formation energies of charged states, and of those with a shallow or localised carrier."]}, "run_times": {"this_property": ["Our DFT code, r²SCAN single point (20 atoms, 36 k-points): 10 s on 4 vCPUs (Intel Xeon).", "Our DFT code, HSE06 single point with band energies (20 atoms, 30 k-points, bands at 2 k-points): 86 s on 16 vCPUs (Intel Xeon).", "Our DFT code, r²SCAN single point with band energies (20 atoms, 72 k-points, bands at 4 k-points): 13 s on 4 vCPUs (Intel Xeon).", "Our DFT code, r²SCAN DFPT Γ-point phonons, permittivity and Born charges with their ground state (20 atoms, 36 k-points, further k-points of its own for the field's response): 45 s on 16 vCPUs (Intel Xeon).", "pydefect, finite-size charge corrections, 24 runs: 1 to 3 s each on 4 vCPUs (AMD EPYC), summing to 52 s.", "Our DFT code, r²SCAN single point, 5 runs (60 atoms, 1 k-point): from 11 s to 83 s (spin-polarised) on 4 vCPUs (Intel Xeon), summing to 3.4 min.", "Our DFT code, r²SCAN single point with band energies (20 atoms, 72 k-points, bands at 13 k-points): 41 s on 4 vCPUs (Intel Xeon).", "Its runs, timed or not, include those on the perfect crystal, and any on an element, but not those behind its hull of competing phases."]}}